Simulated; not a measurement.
{"formula": "NdAg2Ge2", "space_group": "I4/mmm", "property": "relaxed structure and formation energy", "method": {"name": "r²SCAN", "program": "our DFT code", "known_error": "On compounds of trivalent lanthanides with 4f in the core in our tests, it missed measured volumes by 1.5% and five formation enthalpies by 0.1 eV per atom on average. Its competing phases and elements may have used one too. Put on one zero, their energies agreed within 0.13 meV per atom in nine of ten, but about one magnetic run in fifty ended in another state."}, "notes": ["A learned potential took the relaxation's first steps, and DFT finished it. No distortion of lower symmetry was looked for, except any that an order of spins or orbitals brings, so the crystal may be unstable against one.", "The hull is built from a list of measured and predicted phases of these elements, in the same method. Most of those were relaxed by a learned potential and then loosely by DFT, which in a few left the potential's cell as it was.", "The states at the Fermi level are averaged over about 0.1 eV.", "The formation energy is relative to double hcp Nd, fcc Ag and diamond Ge.", "Our list of phases has no other structure of this formula, so none was compared.", "Nd is calculated as trivalent, with its 4f electrons held in the core, so their moment and levels are left out. Its PAW file is pslibrary's, regenerated with an added f projector that was set by agreement with VASP.", "Holding 4f in the core leaves false steps in formation energy from one lanthanide to the next. The energy above the hull mostly cancels these steps. A frozen 4f shell overstates the lanthanides' contraction. In our r²SCAN tests against measured cells, insulators' volumes were typically 2% too large with Pr or Nd and 1 to 2% too small with Dy to Tm, against 0.5% too large with Y, La or Lu."], "values": {"formation_energy_eV_per_atom": -0.465, "energy_above_hull_meV_per_atom": 0, "band_gap_eV": 0.0, "states_at_fermi_level_per_eV_per_atom": 0.21, "unenhanced_sommerfeld_coefficient_mJ_per_K2_per_mol_of_atoms": 0.49, "density_g_per_cm3": 8.27, "volume_Å3_per_atom": 20.29, "magnetic_order_without_4f_moments": "none", "dimensions_of_bonding": 3, "is_polar": false, "nearest_neighbours_Å": {"Ge–Ge": 2.43, "Ag–Ge": 2.64, "Nd–Ge": 3.26}, "neighbours": {"Nd": "8 Ge at 3.26 Å and 8 Ag at 3.50 Å", "Ag": "4 Ge at 2.64 Å, 4 Ag at 3.03 Å and 4 Nd at 3.50 Å", "Ge": "1 Ge at 2.43 Å, 4 Ag at 2.64 Å and 4 Nd at 3.26 Å"}, "lowest_mixture_of_other_formulas": [{"formula": "Nd2Ag2Ge3", "space_group": "Cmcm", "share_of_atoms": 0.7, "formation_energy_eV_per_atom": -0.637, "structure_is_from": "Alexandria"}, {"formula": "Ag", "share_of_atoms": 0.2}, {"formula": "Ge", "share_of_atoms": 0.1}], "energy_above_that_mixture_meV_per_atom": -19}, "structure": {"cell": {"a": 4.285, "c": 11.049}, "sites": [["Nd", "2a", 0, 0, 0], ["Ag", "4d", 0, 0.5, 0.25], ["Ge", "4e", 0, 0, 0.39]], "relaxed_in": "r²SCAN", "before_relaxation": {"source": "a calculated one from the Materials Project", "space_group": "I4/mmm", "cell": {"a": 4.281, "c": 11.071}, "sites": [["Nd", "2a", 0, 0, 0], ["Ag", "4d", 0, 0.5, 0.25], ["Ge", "4e", 0, 0, 0.3904]]}}, "measured": ["The measured magnetic order is antiferromagnetic, at 1.75 K, from isothermal magnetisation, on a single crystal (Joshi et al., arXiv:0808.2826, 2008). The calculation holds the 4f electrons of Nd in the core, and so leaves out their moments.", "The measured Néel temperature is 2 K, by magnetic susceptibility, on a single crystal (Joshi et al., arXiv:0808.2826, 2008). The calculation holds the 4f electrons of Nd in the core, and so leaves out their moments.", "The measured direction of the moments is along [100], at 1.75 K, by magnetic susceptibility and magnetisation, on a single crystal (Joshi et al., arXiv:0808.2826, 2008). The calculation holds the 4f electrons of Nd in the core, and so leaves out their moments.", "A real order can be non-collinear, or repeat over a longer distance than any of the few arrangements that are calculated."], "notes_on_the_results": {"notes": ["The relaxed crystal is itself among the listed phases, one from the Materials Project, and the Materials Project or the COD lists a sample in its space group.", "No lower state came from starting with parallel spins."]}, "run_times": {"relaxation_and_ground_state": ["The learned potential PET-OMat, first guess at the structure, which DFT may not use (5 atoms): 7 s on 4 vCPUs (Intel Xeon).", "Our DFT code, r²SCAN single point, 5 runs (5 atoms): from 6 s (100 k-points, spin-polarised) to 12 s (864 k-points) on 4 vCPUs (AMD EPYC), summing to 43 s.", "Our DFT code, r²SCAN relaxation, 2 runs (5 atoms, 5 steps): 12 s (400 k-points) and 18 s (864 k-points) on 4 vCPUs (AMD EPYC).", "Our DFT code, r²SCAN single point with band energies (5 atoms, 512 k-points, bands at 199 k-points): 14 s on 4 vCPUs (AMD EPYC).", "Together these used 6.3 vCPU-minutes."]}}